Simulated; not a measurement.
{"formula": "NdBi2O4I", "space_group": "P4/mmm", "property": "point defect", "of": {"defect": "Te on I's site"}, "method": {"name": "r²SCAN supercell at one k-point, searched from several starting structures in PBEsol, corrected for its size, and set against HSE06's band edges", "program": "VASP 6.6.1, with our DFT code for the band edges and the permittivity, and pydefect 0.10.1 for the correction", "known_error": "Twenty-four acceptors' levels were 0.26 eV from measured ones on average, and mostly too deep, and localised holes were up to 0.8 eV too deep; formation energies were 0.5 eV off for Schottky and Frenkel pairs, nearly all in halides, and a like calculation of neutral oxygen vacancies was 0.8 eV off."}, "notes": ["Charges from +3 to −1 were calculated, in a supercell of 64 atoms whose images lie 11.3 Å apart. There, at one mean-value k-point, away from Γ, VASP relaxed 16 defect structures with PBEsol, and then, with r²SCAN, the best at each charge that the defect held. A relaxation stops, often at its first step in the second functional, once it is predicted to gain under 4 meV more in the first or 8 meV in the second, and that gain is counted. One that runs out of steps may have up to 50 meV left. The size correction (after Kumagai and Oba) uses a static permittivity of 17 to 37 by axis.", "The competing phases have Nd only as trivalent, so a real phase with another valence could raise the defect's least cost.", "The remaining notes are on the crystal's structure and ground state.", "Nd is calculated as trivalent, with its 4f electrons held in the core, so their moment and levels are left out. Its PAW file is pslibrary's, regenerated with an added f projector that was set by agreement with VASP.", "The gap in r²SCAN is typically 20 to 30% too narrow, by our tests.", "With spin–orbit coupling a gap in r²SCAN is usually too narrow, so it needn't be nearer the real one than the gap without.", "The ground state's values with spin–orbit coupling are our DFT code's without it, plus the changes that VASP finds in r²SCAN, since our DFT code can't add it with our PAW files that hold 4f electrons in the core."], "caution": "Some of these results are doubtful; see the notes after them.", "structure": {"cell": {"a": 3.978, "c": 9.744}, "sites": [["Nd", "1a", 0, 0, 0], ["Bi", "2h", 0.5, 0.5, 0.2587], ["O", "4i", 0, 0.5, 0.1499], ["I", "1b", 0, 0, 0.5]], "relaxed_in": "r²SCAN", "starting_structure": "a measured one from the Crystallography Open Database"}, "values": {"host_band_gap_eV": 2.04, "stable_charges": [1, 0, -1], "transition_levels": [{"charges": "+1/0", "above_valence_band_eV": null, "below_conduction_band_eV": null}, {"charges": "0/-1", "above_valence_band_eV": 1.19, "below_conduction_band_eV": 0.86, "kind": "hole localised at the defect"}], "formation_energy_with_fermi_level_at_valence_band_top_eV": {"+3": 0.13, "+2": -0.06, "+1": -0.09, "0": 0.51, "-1": 1.7}, "formation_energy_with_fermi_level_in_mid_gap_eV": 0.51, "growth_for_these_energies": {"favours_the_defect": "most", "chemical_potentials_from_elements_at_0_K_eV": {"Te": -0.08, "I": -1.28}, "in_equilibrium_with": ["solid Nd₃Bi₅O₁₂ (structure by analogy)", "solid Bi₂Te₃ from the Materials Project", "solid Bi₂O₂(TeO₃) from the Materials Project", "solid Nd₂TeO₆ from the Materials Project"]}, "unpaired_electrons": {"+1": 2, "0": 1, "-1": 0}, "capture_of_a_carrier": {"charge_before": 0, "captures": "electron", "zero_phonon_line_eV": 0.86, "relaxation_energy_eV": 0.37, "mean_phonon_energy_meV": 26, "huang_rhys_factor": 14.6, "classical_barrier_to_nonradiative_capture_eV": 0.16, "emission_peak_if_radiative_eV": 0.48, "emission_width_at_300_K_eV": 0.34}}, "ground_state": {"method": "r²SCAN", "program": "our DFT code", "energy_above_hull_meV_per_atom": 0, "magnetic_order_without_4f_moments": "none"}, "notes_on_the_results": {"notes": ["Aligned by the mean electrostatic potential, HSE06's valence-band top lies 0.35 eV below r²SCAN's, and its conduction-band bottom 0.09 eV above r²SCAN's, whose gap is 1.60 eV with the supercell's settings. These values leave out spin–orbit coupling, which narrows the ground state's gap by 0.34 eV. The 4f electrons of Nd are held in the core, so any band edge, level or trapping that they would bring is left out. Unless it is said below, a deep level stays put while those edges move, so its depth changes by that edge's shift.", "The level (+1/0) isn't settled, since if the localised hole comes out too deep, it comes out too near the valence band. The crossing (+1/−1) doesn't depend on that, and lies 0.89 eV above the valence-band top. At the level (0/−1) the hole is localised on a single Te (one with 8 Bi neighbours). Its energy is taken from the orbital that it empties, in the distorted cell with that orbital filled, since r²SCAN would spread it out, and moves with the valence-band top from r²SCAN to HSE06.", "At a charge of −1, it has 8 Bi at 3.61 Å, 8 O at 3.96 Å, 4 I at 4.00 Å and 2 Nd at 4.89 Å, where I had 8 Bi at 3.67 Å, 8 O at 3.95 Å, 4 I at 3.98 Å and 2 Nd at 4.87 Å. At a charge of +1, with two unpaired electrons and 60% of the atoms' spin on one Te, it has 8 Bi at 3.69 Å, 4 I at 3.79 to 3.82 Å, 8 O at 3.97 Å and 2 Nd at 4.90 Å, where I had 8 Bi at 3.67 Å, 8 O at 3.95 Å, 4 I at 3.98 Å and 2 Nd at 4.87 Å. At a charge of 0 the defect has the localised hole. 54% of its orbital is on one Te, with 19% in all on two I nearby. The Te's 8 bonds to Bi, of 3.61 Å, lengthen by 0.04 Å. Farther out, two I at 4.00 Å move most, by 0.14 Å inwards.", "At a charge of +3 it or the atoms near it can rearrange, but the best such structure that was found misses being stable by 0.22 eV where it comes nearest: it has 4 I at 3.15 Å, 8 Bi at 3.77 Å, 8 O at 4.02 Å and 2 Nd at 4.95 Å, where I had 8 Bi at 3.67 Å, 8 O at 3.95 Å, 4 I at 3.98 Å and 2 Nd at 4.87 Å, and 4 I atoms have moved 0.8 Å towards the defect's site.", "At a charge of 0 the defect can capture an electron from the conduction-band bottom, which frees 0.86 eV. The atoms then move, by 2.9 amu^½ Å in mass-weighted distance, and give 0.37 eV to phonons, so the emission peaks at 0.48 eV. Of that relaxation, 0.21 eV is the correction for the cell's size, mostly for the ions' polarisation beyond it. The motion and its forces are only those within the cell. By the forces that set off that motion, the phonons' mean energy is 26 meV, and so the Huang–Rhys factor is 15. That makes the band 0.23 eV wide at half its height in the cold, and 0.34 eV at 300 K. The two states' parabolas cross 0.16 eV up, which is the classical barrier to capture without light. Any error in HSE06's gap passes into these energies. Stiff modes rule the phonons' mean energy, so the Huang–Rhys factor is a lower bound. In our tests in GaN, this method's emission peaks were 0.15 to 0.9 eV too low.", "These numbers aren't settled, and are only for information. Counted from the valence-band top, the runs put the level (+1/0) at 0.60 eV.", "I₂ and O₂ are taken as no richer than at 1000 K and 1 bar, and all else is at 0 K. With the Fermi level less than 0.09 eV above the valence-band top, or less than 0.35 eV below the conduction-band bottom, its energy is below zero, so it would form until it had pushed the Fermi level back.", "The charge 0 is stable by only 0.29 eV, which is within this method's error, so it may not be stable at all. Each charge's spin was chosen at a k-point that splits degenerate levels, and in PBEsol unless another came close there, so a higher one may be the true one. Only the nearest neighbours are listed, so longer bonds may be left out.", "The remaining notes are on the crystal's structure and ground state.", "The ground state's band edges weren't searched for again with spin–orbit coupling, so its gap with that may be too wide."]}, "run_times": {"this_property": ["Our DFT code, r²SCAN single point, 2 runs (8 atoms): 6 s (64 k-points) and 10 s (256 k-points) on 4 vCPUs (Intel Xeon).", "Our DFT code, HSE06 single point with band energies (8 atoms, 64 k-points, bands at 1 k-point): 30 s on 16 vCPUs (Intel Xeon).", "Our DFT code, r²SCAN single point with band energies (8 atoms, 150 k-points, bands at 4 k-points): 7 s on 4 vCPUs (Intel Xeon).", "Our DFT code, r²SCAN DFPT Γ-point phonons, permittivity and Born charges with their ground state (8 atoms, 100 k-points, 400-point k-mesh for the field's response in a reduced basis, 864-point k-mesh for the sum of the electric susceptibility): 2.0 min on 16 vCPUs (AMD EPYC).", "pydefect, finite-size charge corrections, 24 runs: 2 to 5 s each on 4 vCPUs, summing to 64 s.", "Its runs, timed or not, include those on the perfect crystal, and any on an element, but not those behind its hull of competing phases."]}}